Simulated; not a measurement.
{"formula": "Ni5GaB", "space_group": "P4/mmm", "property": "optical response and colour of a metal", "method": {"name": "r²SCAN", "program": "dft", "known_error": "In our tests on 21 metals, its reflectance near 633 nm missed the measured one by 4 percentage points in the median, but by 19 to 28 in copper, TiN and AuAl₂, and in an earlier test by 38 in VN."}, "notes": ["The spectrum is that of independent particles, without local fields or spin–orbit coupling. The free electrons' damping isn't calculated, but taken as 0.1 eV. The transitions between bands are smeared by 0.1 eV, and their lifetimes, which would smooth peaks and dips, are left out.", "A reflectance is a flat surface's at normal incidence, and the colour is that of its mirror reflection in daylight. They and ε are means over polarisations. The film is free-standing and has that mean ε, and the sunlight is AM1.5G. The sphere is far smaller than the wavelength, and a value for a range is a mean over photon energy.", "These are the figures of the magnetic order that is given, and can change much with that order. The plasma energy and colour can be far off if the moments are false.", "The lowest plasmon is taken as the first energy at which ε₁ rises through zero with an ε₂ under 2, or under 5 if that zero is sharp. The strongest peak of energy loss can lie far higher. Over 8 eV ε₁ often grazes zero, so the plasmon can be many eV wide, and another zero could have counted. Its energy hasn't been tested against measurement."], "caution": "The crystal's structure or ground state is in some doubt; see the notes after the results.", "structure": {"cell": {"a": 3.463, "c": 6.028}, "sites": [["Ni", "1a", 0, 0, 0], ["Ni", "4i", 0, 0.5, 0.3046], ["Ga", "1c", 0.5, 0.5, 0], ["B", "1b", 0, 0, 0.5]], "relaxed_in": "r²SCAN", "starting_structure": "a calculated one from the Alexandria database"}, "values": {"unscreened_plasma_energy_of_free_electrons_eV": 4.25, "least_unscreened_plasma_energy_over_polarisations_eV": 4.07, "polarisation_of_plasmon_and_onset": "none, as they are those of the mean ε", "lowest_plasmon_eV": 17.55, "interband_onset_eV": null, "reflectance_percent": {"450 nm": 60, "550 nm": 63, "633 nm": 64, "650 nm": 64}, "permittivity_at_633_nm": {"ε1": -7.4, "ε2": 27}, "interband_ε2": {"0.5 eV": 70, "0.75 eV": 49, "1 eV": 43, "1.25 eV": 31, "1.5 eV": 29, "2 eV": 26, "3 eV": 11, "5 eV": 6.8}, "plasmonic_quality_−ε1/ε2_at_633_nm": 0.27, "colour_CIELAB": {"L*": 83, "a*": -1, "b*": 3, "C*": 3}, "sunlight_absorbed_by_an_opaque_piece_percent": 37, "daylight_through_a_10_nm_film_percent": 18, "width_of_hyperbolic_range_eV": 0.0, "absorption_of_a_small_sphere_in_water_um2_per_um3": {"400 to 700 nm": 15, "700 to 1350 nm": 4.3}, "mean_interband_ε2_from_800_to_2500_nm": 43}, "ground_state": {"method": "r²SCAN", "program": "dft", "energy_above_hull_meV_per_atom": 69, "magnetic_order": "ferromagnetic"}, "notes_on_the_results": {"notes": ["The free electrons' plasma energy is 4.25 eV (4.3 across c and 4.1 along c). The mean ε₁ first rises through zero at 1.51 eV, but with an ε₂ of 30 that is too damped to count as a plasmon. The lowest zero that is sharp, or has little loss, is the plasmon at 17.55 eV.", "The mean ε₂ of the transitions between bands is already over 1 at 0.3 eV, the lowest energy that is looked at, so no onset is given. A clear window, in which it stays under 1 just above the plasmon, is looked for only where the plasmon lies under 5 eV.", "At 633 nm, depending on the polarisation, it reflects 63% across c and 66% along c, a contrast of 3 points.", "The absorption of a small sphere of it in water has no strong, clear peak between 0.5 and 5 eV, but rises to 73 μm² per μm³ by 5 eV. The sphere's plasmon needs ε₁ near −3.5 and a small ε₂.", "From 5.50 eV to 6.24 eV, ε₁ is negative for one polarisation and positive for another, and that is the widest of several such stretches. But to count as hyperbolic it has to be larger in size than ε₂ in both, and no such range is 0.05 eV wide. Within that stretch it comes nearest at 5.68 eV, where ε is −1.4 + 6.4i across c and 0.73 + 5.4i along c.", "The remaining notes are on the crystal's structure and ground state.", "DFT often gives a metal weak moments that the real one lacks, so this one's may not be real."]}, "run_times": {"this_property": ["r²SCAN single point with independent-particle optics (7 atoms, 1,152 k-points, 105 bands, k·p interpolation between the k-points, spin-polarised): 2.0 min on 4 vCPUs (AMD EPYC)."]}}